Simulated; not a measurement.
{"film": "amorphous SnO₂", "defect": "one added H", "series": "Added H atoms in amorphous SnO₂, from site to site", "method": "Plane-wave PAW DFT in our DFT code, at the one k-point (¼, ¼, ¼) and at the film's own fixed lattice. r²SCAN found the structures, with the middle of a smooth cutoff at 330 eV in the searches and then at 540 eV. HSE06, DD-PBE0 and HISS are single points at those structures, at 510 eV. DD-PBE0 has 1/ε∞ = 0.259 of exact exchange, by the film's calculated ε∞, and HISS is a double range-separated hybrid. An even number of electrons was relaxed without spin, and then tested for a lower magnetic state in r²SCAN, but in the hybrids only at saddles with a narrow gap. \"HSE06, relaxed\" is no single point, but has each structure converged again in HSE06. At each charge DFT relaxed starting structures about the site, and for a full shell that stayed there a learned potential proposed more. The lowest form at the site was taken, which needn't be the lowest in the cell. Where hops were searched, it then settled, step by step, into any lower minimum that it reaches with its electrons kept, either over less than 0.2 eV or, if that minimum is no hop away, by a way no higher than its lowest hop. Values are for the settled form unless they say otherwise. H was searched throughout one sphere, of radius 3.5 Å about an O, so its forms lie at different places. At +1 it's a hydroxyl. At −1 it was searched as H⁻ on metal, and separately as a hydroxyl beside two electrons that metals trap within 4.2 Å of the H, and a level takes the lower of those in each method unless it says otherwise. That second search mostly began by drawing two metals together as the O between them made way, or by making room for a lone pair on any Sn, Sb or Ge. It had no learned potential, hops or settling, so how fast its form arises is unknown, and charge 0 wasn't started from it. A hop moves an O or H by over 1.5 Å to another site, or changes what an H is bonded to. It keeps any trapped electrons at every minimum and saddle on its way, and in r²SCAN has a barrier back of at least 0.15 eV. Its barrier is r²SCAN's highest saddle over the start, with no zero-point energy or correction for images. Where it has several, those within 0.1 eV of that one were tested too, and some lower ones, as where its prefactor is large. Its rate adds the waiting time over any of them that lengthens the wait by a quarter or more in some method. An untested one may still be the slowest. A rate is along that one way, and counts no time in any minimum but the start. A hop's end may fall further. A single hop may be undone, so these aren't the activation energies of diffusion. Climbing-image nudged elastic bands (NEBs) ran towards the likeliest neighbouring minima. A saddle was sought at each hump, and any that converged was relaxed down both sides, until saddles, or NEBs with no hump, joined the two ends, or a few rounds had run. The lowest hops found are given, with each sort of end in turn. Rates are from harmonic transition-state theory with quantum modes and no thermal expansion, times Skodje and Truhlar's tunnelling factor for a parabolic barrier. A prefactor is one saddle's rate divided by exp(−barrier/kT), so it includes the zero-point energy, which the barrier leaves out. Every method's rate has r²SCAN's prefactor, in which any other mode within 15 cm⁻¹ of zero counts as 15. The modes are the whole cell's, at the lower cutoff. Structures and charges are r²SCAN's. A metal counts as bonded to O and to H within 2.6 and 2.35 Å for Sn. A bond to O is broken or made if it passes that by 0.15 Å on both sides. Coordinates are in Å from the O, the vacant site, the H or the middle of two H.", "film's_making": "The film is modelled by 6 cubic and periodic cells of 156 atoms, with no surface and no hydrogen of their own. They're fully oxidised (Sn at +4), so no cation dopes them, and they have no carriers. A learned potential cooled each from a melt, at 30 K/ps from 1,900 to 700 K, at no pressure. r²SCAN relaxed the cells to zero pressure, though a cube keeps a shear stress, mostly of 1 to 2 GPa, and aged them: it put a vacancy (neutral, and +2) or a proton at each O, or a hydride beside each metal atom, relaxed, undid that and relaxed again, and kept forms that were over 0.04 eV lower with no O–O or metal–metal bond. A wider search can still find lower ones. A sputtered or ALD film isn't made so, and its structure may differ.", "known_errors": "A random sample of defects was repeated, across some tens of amorphous oxides of In or Sn with various other cations. At the same structures, 55 r²SCAN barriers differed in VASP by 0.04 eV (root mean square; 5% of their mean). Against the RPA at the same structures, 227 barriers differed by 14% of their mean in r²SCAN, 8% in HSE06, 7% in DD-PBE0 and 18% in HISS (root mean squares). On average r²SCAN's were 7% lower, and HISS's 7% higher. The following tests are of the same methods in amorphous In–Ga–Zn oxides, and not in this film. At 34 sites r²SCAN's search was repeated with twice the effort and another seed. Of their 50 lowest barriers, 37 stayed within 0.05 eV. The rest moved by a median of 24%, and three several-fold, mostly as the defect began in another form. At the full cutoff and with opposite finite differences, 12 hops' r²SCAN prefactors moved by 0.08 of a decade (root mean square; 20%), but the harmonic approximation itself wasn't tested. Converged again in cells eight times as large, in r²SCAN at the lower cutoff, 61 barriers moved by 0.10 eV (root mean square; 12% of their mean), and most where the defect rearranges the film widely. Nine more had saddles whose filled level lay over r²SCAN's conduction edge or within 0.3 eV of it, and at least four of those ionised. Even with their electrons kept at the defect, the nine fell by 25% on average (17% in HSE06 at those structures), and two by over 75%. ", "lab_check": "Nothing that this method gives for defects in this film has been checked against measurements. Against six measured amorphous oxides with Sn or Mg, HSE06's gaps were on average 31% too narrow, and HISS's and DD-PBE0's 12 and 15% off (root mean squares). What follows is of the same method in oxides of In, Ga and Zn alone. We found no measurement of single hops in a film, or of H⁻'s, so only H⁺'s long-range diffusion was tested. For H⁺ in crystalline In₂O₃, HSE06's diffusivity at 450 °C was 6 times the measured one, within our bar of 30 times, but its activation energy was 44% (0.21 eV) too high, which misses our bar of 25%. In amorphous InGaZnO₄, HSE06's diffusivity (a geometric mean of eight cells) was off from four measured ones by a factor of 12 (from the logarithms' root mean square), within the bar of 30, being about 12 times too low at 100 °C and 19 times too high at 400. Its activation energy was 54% (0.44 eV) over the slope through those four, which misses the bar of 25%, and the other methods' were 46 to 68% over. The search was widened after the first comparison, in which HSE06 had a factor of 14 and 61%. The four are from one study, by way of a later paper's figure, of films rich in H whose ratio we took to be 1:1:1, and don't lie on one line: deuterium's slope up to 200 °C is 0.89 eV, and H's from 300 °C is 1.29. In crystalline ZnO, where we set no bar as measured slopes disagree, HSE06's diffusivity at 300 °C was about 85 times two measured ones, which traps may lower. Models of films' anneals and transistors' drift that were built on like calculations have missed their tests against measurements.", "cell": {"atoms": "Sn52 O104", "side_Å": 12.75, "film's_density_g/cm³": 6.41}, "site": "cell 6, site 119, an O that was chosen at random, apart from its cell's others", "charges": [{"charge": "+1", "start": {"hydrogen_is": "a hydroxyl", "hydrogen": [{"nearest_O_Å": 0.983, "next_O_Å": 1.95, "between_those_O_Å": 2.88, "nearest_O's_metals": "Sn at 2.18 Å (6 O), Sn at 2.43 Å (6 O), Sn at 2.48 Å (6 O)", "Bader_charge_e": 0.62}]}, "search": "15 relaxations at neighbouring places, 30 NEBs and 21 saddles, after pooling with another search in this cell", "hops": [{"hop": "the proton moves to another O", "saddles_on_the_way": 3, "H_moves_Å": [3.48], "film's_change": {"furthest_move": "Sn by 1.43 Å", "move_over_0.5_Å": "2 Sn and 2 O", "bonds_broken": "4 Sn–O", "bonds_made": "4 Sn–O"}, "saddle": {"its_unstable_mode_moves_most": "H", "hydrogen": [{"nearest_O_Å": 1.166, "next_O_Å": 1.24, "between_those_O_Å": 2.41, "nearest_O's_metals": "Sn at 2.04 Å (6 O), Sn at 2.14 Å (5 O)", "Bader_charge_e": 0.62}], "atoms_within_3.5_Å_of_the_moving_H_xyz": "H 0.00 0.00 0.00; O 0.12 -0.71 0.92; O -0.22 0.71 -0.99; Sn 2.04 -0.19 1.38; Sn -1.08 -2.25 0.04; Sn -2.18 1.22 -0.51; O -0.08 -1.96 -1.67; O -2.46 -0.74 0.24; O -1.20 2.20 0.93; O 1.94 1.88 0.77; Sn -0.47 -0.17 -2.79; O 2.45 -2.03 0.55; Sn 0.62 3.32 0.47; O -2.44 0.50 -2.41"}, "end": {"hydrogen_is": "a hydroxyl", "hydrogen": [{"nearest_O_Å": 1.016, "next_O_Å": 1.51, "between_those_O_Å": 2.5, "nearest_O's_metals": "Sn at 2.03 Å (6 O), Sn at 2.12 Å (6 O)", "Bader_charge_e": 0.65}]}, "end_over_the_start_eV": {"r²SCAN": 0.6, "HSE06": 0.56, "DD-PBE0": 0.57, "HISS": 0.61, "HSE06, relaxed": 0.53}, "barrier_eV": {"r²SCAN": 1.0, "HSE06": 1.01, "DD-PBE0": 1.01, "HISS": 1.06}, "barrier's_range_across_methods": {"eV": 0.06, "percent_of_their_mean": 6}, "notes": ["At the saddle, a run in relaxed HSE06 failed.", "It has no rates, as the start or the saddle has another imaginary mode, or the saddle none."]}, {"hop": "the proton moves to another O", "saddles_on_the_way": 1, "H_moves_Å": [2.53], "film's_change": {"furthest_move": "Sn by 0.59 Å", "move_over_0.5_Å": "1 Sn", "bonds_broken": "2 Sn–O"}, "saddle": {"its_unstable_mode_moves_most": "H", "hydrogen": [{"nearest_O_Å": 1.246, "next_O_Å": 1.25, "between_those_O_Å": 2.42, "nearest_O's_metals": "Sn at 2.04 Å (5 O), Sn at 2.33 Å (6 O), Sn at 2.48 Å (6 O)", "Bader_charge_e": 0.61}], "atoms_within_3.5_Å_of_the_moving_H_xyz": "H 0.00 0.00 0.00; O 0.10 0.77 -0.97; O 0.37 -1.02 0.64; Sn 1.86 -0.96 -0.77; Sn -0.88 -0.16 -2.51; O 2.60 0.61 0.27; O -0.09 1.09 2.65; O 0.60 -1.57 -2.32; O -2.25 -1.12 -1.42; Sn 1.93 1.55 1.93; Sn 2.00 2.04 -1.41; O 1.54 2.81 0.36; Sn 0.33 -2.39 2.20; O -2.87 1.63 0.48; O 2.40 0.33 -2.40", "imaginary_wavenumber_cm⁻¹": 1308}, "end": {"hydrogen_is": "a hydroxyl", "hydrogen": [{"nearest_O_Å": 0.97, "next_O_Å": 2.65, "between_those_O_Å": 3.31, "nearest_O's_metals": "Sn at 2.12 Å (6 O), Sn at 2.15 Å (6 O)", "Bader_charge_e": 0.61}]}, "end_over_the_start_eV": {"r²SCAN": 0.07, "HSE06": -0.03, "DD-PBE0": -0.03, "HISS": -0.1, "HSE06, relaxed": -0.07}, "barrier_eV": {"r²SCAN": 1.15, "HSE06": 1.1, "DD-PBE0": 1.12, "HISS": 1.2, "HSE06, relaxed": 1.08}, "barrier's_range_across_methods": {"eV": 0.12, "percent_of_their_mean": 10}, "zero-point_change_eV": -0.11, "rates": {"100 °C": {"prefactor_THz": 530.0, "log10_of_the_rate_per_second": {"r²SCAN": -0.8, "HSE06": -0.2, "DD-PBE0": -0.4, "HISS": -1.5, "HSE06, relaxed": 0.1}, "range_in_decades": 1.6, "H's_rate_over_D's": 8.6}, "250 °C": {"prefactor_THz": 91.0, "log10_of_the_rate_per_second": {"r²SCAN": 2.9, "HSE06": 3.3, "DD-PBE0": 3.2, "HISS": 2.4, "HSE06, relaxed": 3.5}, "range_in_decades": 1.1, "H's_rate_over_D's": 3.7}, "400 °C": {"prefactor_THz": 42.0, "log10_of_the_rate_per_second": {"r²SCAN": 5.0, "HSE06": 5.4, "DD-PBE0": 5.3, "HISS": 4.6, "HSE06, relaxed": 5.5}, "range_in_decades": 0.9, "H's_rate_over_D's": 2.7}}}, {"hop": "the proton moves to another O", "saddles_on_the_way": 2, "H_moves_Å": [4.33], "film's_change": {"furthest_move": "O by 0.73 Å", "move_over_0.5_Å": "2 O and 1 Sn", "bonds_broken": "2 Sn–O", "bonds_made": "2 Sn–O"}, "saddle": {"its_unstable_mode_moves_most": "H", "hydrogen": [{"nearest_O_Å": 1.161, "next_O_Å": 1.26, "between_those_O_Å": 2.35, "nearest_O's_metals": "Sn at 2.04 Å (6 O), Sn at 2.11 Å (6 O)", "Bader_charge_e": 0.57}], "atoms_within_3.5_Å_of_the_moving_H_xyz": "H 0.00 0.00 0.00; O 1.11 -0.04 -0.32; O -0.92 0.23 0.82; Sn 0.91 1.57 0.93; O -0.65 -2.13 -0.07; Sn 0.10 -1.52 1.78; Sn 0.58 -1.53 -1.71; O -1.14 -0.29 -2.14; Sn -2.27 -0.89 -0.58; O 1.23 0.01 2.53; O -1.29 2.43 -1.53; O 1.37 -0.18 -3.09", "imaginary_wavenumber_cm⁻¹": 737}, "end": {"hydrogen_is": "a hydroxyl", "hydrogen": [{"nearest_O_Å": 0.986, "next_O_Å": 1.72, "between_those_O_Å": 2.68, "nearest_O's_metals": "Sn at 2.04 Å (6 O), Sn at 2.18 Å (6 O)", "Bader_charge_e": 0.61}]}, "end_over_the_start_eV": {"r²SCAN": 0.64, "HSE06": 0.51, "DD-PBE0": 0.5, "HISS": 0.41, "HSE06, relaxed": 0.49}, "barrier_eV": {"r²SCAN": 1.79, "HSE06": 1.79, "DD-PBE0": 1.8, "HISS": 1.91, "HSE06, relaxed": 1.79}, "barrier's_range_across_methods": {"eV": 0.13, "percent_of_their_mean": 7}, "zero-point_change_eV": -0.1, "rates": {"100 °C": {"prefactor_THz": 410.0, "log10_of_the_rate_per_second": {"r²SCAN": -9.6, "HSE06": -9.5, "DD-PBE0": -9.7, "HISS": -11.2, "HSE06, relaxed": -9.5}, "range_in_decades": 1.7, "H's_rate_over_D's": 3.5}, "250 °C": {"prefactor_THz": 160.0, "log10_of_the_rate_per_second": {"r²SCAN": -3.0, "HSE06": -3.0, "DD-PBE0": -3.1, "HISS": -4.2, "HSE06, relaxed": -3.0}, "range_in_decades": 1.2, "H's_rate_over_D's": 2.5}, "400 °C": {"prefactor_THz": 98.0, "log10_of_the_rate_per_second": {"r²SCAN": 0.6, "HSE06": 0.6, "DD-PBE0": 0.5, "HISS": -0.3, "HSE06, relaxed": 0.6}, "range_in_decades": 1.0, "H's_rate_over_D's": 2.1}}}, {"hop": "the proton moves to another O", "saddles_on_the_way": 3, "at_the_highest": "H turns on its O", "H_moves_Å": [4.52], "film's_change": {"furthest_move": "O by 0.77 Å", "move_over_0.5_Å": "1 O and 1 Sn", "bonds_broken": "2 Sn–O", "bonds_made": "1 Sn–O"}, "saddle": {"its_unstable_mode_moves_most": "H", "hydrogen": [{"nearest_O_Å": 0.977, "next_O_Å": 1.74, "between_those_O_Å": 2.44, "nearest_O's_metals": "Sn at 2.05 Å (6 O), Sn at 2.08 Å (5 O)", "Bader_charge_e": 0.56}], "atoms_within_3.5_Å_of_the_moving_H_xyz": "H 0.00 0.00 0.00; O 0.59 -0.60 0.49; O -0.07 1.73 0.21; O -1.53 0.14 -1.38; Sn 0.17 0.68 2.02; Sn -0.12 -2.07 -0.80; Sn 0.12 1.22 -1.95; O 0.71 -0.70 -2.40; O -1.54 -2.35 0.53; O 2.08 1.84 -1.49; O -1.84 0.15 2.61; O 2.19 1.51 2.21", "imaginary_wavenumber_cm⁻¹": 304}, "end": {"hydrogen_is": "a hydroxyl", "hydrogen": [{"nearest_O_Å": 1.007, "next_O_Å": 1.61, "between_those_O_Å": 2.61, "nearest_O's_metals": "Sn at 2.05 Å (6 O), Sn at 2.09 Å (6 O)", "Bader_charge_e": 0.66}]}, "end_over_the_start_eV": {"r²SCAN": 0.16, "HSE06": 0.16, "DD-PBE0": 0.17, "HISS": 0.24, "HSE06, relaxed": 0.14}, "barrier_eV": {"r²SCAN": 1.86, "HSE06": 1.86, "DD-PBE0": 1.88, "HISS": 2.05, "HSE06, relaxed": 1.83}, "barrier's_range_across_methods": {"eV": 0.23, "percent_of_their_mean": 12}, "zero-point_change_eV": -0.01, "rates": {"100 °C": {"prefactor_THz": 8.8, "log10_of_the_rate_per_second": {"r²SCAN": -12.1, "HSE06": -12.2, "DD-PBE0": -12.4, "HISS": -14.8, "HSE06, relaxed": -11.7}, "range_in_decades": 3.1, "H's_rate_over_D's": 1.1}, "250 °C": {"prefactor_THz": 9.1, "log10_of_the_rate_per_second": {"r²SCAN": -4.9, "HSE06": -5.0, "DD-PBE0": -5.1, "HISS": -6.8, "HSE06, relaxed": -4.6}, "range_in_decades": 2.2, "H's_rate_over_D's": 1.1}, "400 °C": {"prefactor_THz": 9.3, "log10_of_the_rate_per_second": {"r²SCAN": -0.9, "HSE06": -1.0, "DD-PBE0": -1.1, "HISS": -2.4, "HSE06, relaxed": -0.7}, "range_in_decades": 1.7, "H's_rate_over_D's": 1.1}}}]}, {"charge": "−1", "start": {"hydrogen_is": "a hydroxyl", "hydrogen": [{"nearest_O_Å": 0.982, "next_O_Å": 2.57, "between_those_O_Å": 2.79, "nearest_O's_metals": "Sn at 2.01 Å (6 O)", "Bader_charge_e": 0.54}], "trapped_electrons": {"of_the_highest_filled_level": "Sn with 5 O has 26% (and gains 0.88 e)"}}, "search": "43 relaxations at neighbouring places, 14 NEBs and 19 saddles", "ionising": "It can give electrons to the conduction band. In r²SCAN the lowest such way found has its top 0.19 eV over the start. That is only an upper bound, and has no rate, since the band lies well over its true edge at this k-point. That way is lower than any hop that was found at this charge, so in r²SCAN it would probably ionise first.", "hops": [{"hop": "from a hydroxyl to H on metal", "saddles_on_the_way": 1, "H_moves_Å": [1.13], "film's_change": {"furthest_move": "O by 0.31 Å"}, "saddle": {"its_unstable_mode_moves_most": "H", "hydrogen": [{"nearest_O_Å": 1.509, "its_metals": "Sn at 1.83 Å (5 O)", "Bader_charge_e": 0.02}], "atoms_within_3.5_Å_of_the_moving_H_xyz": "H 0.00 0.00 0.00; O -1.49 0.09 -0.23; Sn 1.75 -0.37 -0.39; O 0.97 -2.42 -0.49; Sn -1.07 -2.27 -0.87; O -0.68 -1.10 -2.38; O 1.87 1.97 0.26; O -0.96 2.56 1.11; O 1.81 0.99 -2.12; Sn -2.54 1.14 1.11; Sn -1.65 0.60 -2.52; O -1.58 -2.75 1.03; O 2.89 -1.03 1.40", "imaginary_wavenumber_cm⁻¹": 662}, "end": {"hydrogen_is": "H on metal", "hydrogen": [{"nearest_O_Å": 2.273, "its_metals": "Sn at 1.69 Å (5 O)", "Bader_charge_e": -0.26}]}, "end_over_the_start_eV": {"r²SCAN": 0.58, "HSE06": 0.78, "DD-PBE0": 0.76, "HISS": 0.78, "HSE06, relaxed": 0.79}, "barrier_eV": {"r²SCAN": 0.76, "HSE06": 0.96, "DD-PBE0": 0.96, "HISS": 1.07, "HSE06, relaxed": 0.99}, "barrier's_range_across_methods": {"eV": 0.3, "percent_of_their_mean": 32}, "zero-point_change_eV": -0.17, "rates": {"100 °C": {"prefactor_THz": 370.0, "log10_of_the_rate_per_second": {"HSE06": 1.6, "DD-PBE0": 1.6, "HISS": 0.2, "HSE06, relaxed": 1.2}, "range_in_decades": 1.4, "H's_rate_over_D's": 3.6}, "250 °C": {"prefactor_THz": 95.0, "log10_of_the_rate_per_second": {"HSE06": 4.7, "DD-PBE0": 4.7, "HISS": 3.7, "HSE06, relaxed": 4.4}, "range_in_decades": 1.0, "H's_rate_over_D's": 2.6}, "400 °C": {"prefactor_THz": 47.0, "log10_of_the_rate_per_second": {"HSE06": 6.5, "DD-PBE0": 6.5, "HISS": 5.7, "HSE06, relaxed": 6.3}, "range_in_decades": 0.8, "H's_rate_over_D's": 2.1}}}], "notes": ["At the start, in r²SCAN, the highest filled level lies over the conduction edge or within 0.3 eV of it, so in a larger cell the band may take its electrons."]}], "note_on_the_runs": "A run of rough relaxations has up to four, with the time of all and the steps of the longest.", "run_times": ["rough r²SCAN relaxations of a search, in our DFT code, 16 runs (157 atoms): 341 to 2,472 s each on 4 vCPUs (AMD EPYC, Intel Xeon).", "rough r²SCAN bands, with their saddles and descents, in our DFT code, 44 runs (157 atoms): 399 to 7,537 s each on 4 vCPUs (AMD EPYC, AMD EPYC 9755, Intel Xeon).", "r²SCAN saddle search and single point, in our DFT code, 6 runs (157 atoms): 249 to 755 s each on 8 vCPUs (AMD EPYC 9755, Intel Xeon).", "a rough r²SCAN saddle and its descents, in our DFT code, 3 runs (157 atoms): 251 to 309 s each on 4 vCPUs (AMD EPYC).", "single points in HSE06, DD-PBE0, HISS, with the search for lower states, in our DFT code, 10 runs (157 atoms): 35 to 59 s each on one H100.", "r²SCAN relaxation and single point, in our DFT code, 5 runs (157 atoms): 197 to 439 s each on 8 vCPUs (AMD EPYC, AMD EPYC 9755, Intel Xeon).", "HSE06 relaxation and single point, in our DFT code, 5 runs (157 atoms): 22 to 30 s each on one H100.", "the whole cell's rough r²SCAN force constants, by finite differences, in our DFT code, 7 runs (157 atoms): 143 to 172 s each on one H100.", "HSE06 saddle search and single point, in our DFT code, 4 runs (157 atoms): 27 to 32 s each on one H100."]}